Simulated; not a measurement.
{"formula": "NbAu2", "space_group": "P6/mmm", "property": "relaxed structure and ground state", "method": {"name": "r²SCAN", "program": "dft", "spin_orbit_shift_from": {"band gap": "r²SCAN+SOC", "formation energy": "r²SCAN+SOC"}, "in_general": "The crystal is relaxed with density functional theory in a plane-wave PAW code, using r²SCAN, a meta-GGA functional, with spin. DFT starts from a learned potential's guess (PET-MAD or PET-OMat) where that lies near the starting structure, and from the starting structure too where the guess goes far. A few collinear magnetic orders are tried wherever a moment survives, and the relaxation keeps the starting symmetry unless such an order lowers it. All this is at 0 K, for perfectly ordered crystals, without zero-point energy, spin–orbit coupling, a Hubbard U or long-range dispersion forces."}, "values": {"volume_Å3_per_atom": 17.2, "density_g_per_cm3": 15.66, "formation_energy_eV_per_atom": -0.168, "cohesive_energy_eV_per_atom": 4.59, "band_gap_eV": 0.0, "formation_energy_with_spin_orbit_eV_per_atom": -0.212, "band_gap_with_spin_orbit_eV": 0.0, "magnetic_order": "none"}, "structure": {"cell": {"a": 4.662, "c": 2.743}, "sites": [["Nb", "1a", 0, 0, 0], ["Au", "2d", "1/3", "2/3", 0.5]], "relaxed_in": "r²SCAN", "starting_structure": "a measured one from the Crystallography Open Database", "before_relaxation": {"space_group": "P6/mmm", "cell": {"a": 4.61, "c": 2.72}, "sites": [["Nb", "1a", 0, 0, 0], ["Au", "2d", "1/3", "2/3", 0.5]]}}, "measured": ["Measured at an unlisted temperature: a = 4.610 Å and c = 2.720 Å (Naturwissenschaften 47, 512, 1960; COD 1510446). The relaxed volume is 3.1% larger."], "notes_on_the_results": {"notes": ["Relaxed NbAu₂: space group P6/mmm, 3 atoms in the primitive cell, 17.20 Å³ per atom, 15.66 g/cm³", "Neighbours: Nb has 2 Nb at 2.74 Å (180° apart) and 12 Au at 3.02 Å. Au has 5 Au (3 at 2.69 and 2 at 2.74 Å) and 6 Nb at 3.02 Å.", "Formation energy: −0.168 eV per atom, from bcc Nb (space group Im-3m) and fcc Au (space group Fm-3m).", "Magnetism: no moments. No lower state came from starting with parallel spins. The first, coarse run had moments, which died in the relaxation.", "Band gap (r²SCAN): none, so it is a metal. The density of states at the Fermi level, averaged over about 0.1 eV, is 0.27 per eV per atom.", "In r²SCAN it is a metal with spin–orbit coupling and without it. The coupling lowers the density of states at the Fermi level by 0.01 per eV per atom, to 0.26.", "In r²SCAN the coupling lowers the formation energy by 0.044 eV per atom, to −0.212."]}, "run_times": {"this_calculation": ["r²SCAN single point, 4 runs (3 atoms): from 4 s (832 k-points, light settings) to 14 s (832 k-points, spin-polarised, light settings) on 4 vCPUs, summing to 31 s.", "r²SCAN relaxation, 3 runs (3 atoms): from 9 s (896 k-points, spin-polarised, 5 steps) to 36 s (4,704 k-points, 4 steps) on 4 vCPUs, summing to 55 s.", "r²SCAN single point with band energies (3 atoms, 1,134 k-points, bands at 320 k-points): 7 s on 4 vCPUs (AMD EPYC).", "r²SCAN single point with density of states (3 atoms, 3,087 k-points): 7 s on 4 vCPUs (AMD EPYC).", "r²SCAN+SOC single point with density of states (3 atoms, 3,087 k-points): 8 s on 16 vCPUs (AMD EPYC).", "Together these used 8.8 vCPU-minutes."]}}